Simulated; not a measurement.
{"formula": "AgIn2Te3", "space_group": "Imm2", "property": "relaxed structure and formation energy", "method": {"name": "r²SCAN+rVV10", "program": "dft"}, "notes": ["A learned potential took the relaxation's first steps, and DFT finished it. No distortion of lower symmetry was looked for, except any that an order of spins or orbitals brings, so the crystal may be unstable against one.", "The values with spin–orbit coupling rest on a further run, with no atom moved. All the others leave it out.", "The hull is built from a list of measured and predicted phases of these elements, in the same method. Most of those were relaxed by a learned potential and then loosely by DFT, which in a few left the potential's cell as it was.", "In our tests the cohesive energies of 22 transition metals missed by 0.4 eV per atom on average, and a compound carries its elements' errors in proportion.", "The states at the Fermi level are averaged over about 0.1 eV.", "A label such as Te1 counts that element's sites, in the structure's order.", "The formation energy is relative to fcc Ag, fcc In and trigonal Te.", "Our list of phases has no other structure of this formula, so none was compared."], "structure": {"cell": {"a": 5.203, "b": 13.44, "c": 5.824}, "sites": [["Ag", "2a", 0, 0, 0], ["In", "4d", 0, 0.3351, 0.0163], ["Te", "2b", 0, 0.5, 0.3221], ["Te", "4d", 0, 0.1634, 0.3083]], "relaxed_in": "r²SCAN+rVV10", "before_relaxation": {"source": "a calculated one from the Alexandria database", "space_group": "Imm2", "cell": {"a": 5.113, "b": 13.721, "c": 6.266}, "sites": [["Ag", "2a", 0, 0, 0], ["In", "4d", 0, 0.3372, 0.0134], ["Te", "2b", 0, 0.5, 0.3058], ["Te", "4d", 0, 0.1636, 0.2843]]}}, "values": {"formation_energy_eV_per_atom": -0.263, "energy_above_hull_meV_per_atom": 100, "cohesive_energy_eV_per_atom": 2.93, "band_gap_eV": 0.0, "states_at_fermi_level_per_eV_per_atom": 0.23, "unenhanced_sommerfeld_coefficient_mJ_per_K2_per_mol_of_atoms": 0.55, "density_g_per_cm3": 5.87, "volume_Å3_per_atom": 33.94, "magnetic_order": "none", "formation_energy_with_spin_orbit_eV_per_atom": -0.258, "band_gap_with_spin_orbit_eV": 0.0, "states_at_fermi_level_with_spin_orbit_per_eV_per_atom": 0.23, "dimensions_of_bonding": 3, "is_polar": true, "nearest_neighbours_Å": {"Ag–Te": 2.8, "In–Te": 2.84}, "neighbours": {"Ag": "4 Te (2 at 2.80 and 2 at 2.84 Å) [AgTe₄, with angles of 101, 104 and 137°]", "In": "4 Te (1 at 2.84 and 3 at 2.87 Å) [InTe₄ tetrahedron, angles 105 to 130°]", "Te1": "2 Ag at 2.80 Å and 2 In at 2.84 Å", "Te2": "1 Ag at 2.84 Å and 3 In at 2.87 Å"}, "lowest_mixture_of_other_formulas": [{"formula": "AgInTe2", "space_group": "I-42d", "share_of_atoms": 0.667, "formation_energy_eV_per_atom": -0.325, "structure_is_from": "the Materials Project"}, {"formula": "InTe", "space_group": "R3m", "share_of_atoms": 0.333, "formation_energy_eV_per_atom": -0.439, "structure_is_by_analogy": true}], "energy_above_that_mixture_meV_per_atom": 100}, "notes_on_the_results": {"notes": ["Through its 4 Te, Ag shares corners with 2 Ag (Ag–Te–Ag 137°) and 10 In. Through its 4 Te, In shares corners with 5 Ag and 7 In (In–Te–In 102 to 130°).", "No lower state came from starting with parallel spins."], "on_the_method": {"known_error": "On compounds with a large volume per atom in our tests, it missed measured formation enthalpies by 0.06 eV per atom and volumes by 1.7% on average. Its competing phases and elements may have used any of our builds. Put on one zero, their energies agreed within 0.13 meV per atom in nine of ten, but about one magnetic run in fifty ended in another state."}}, "run_times": {"relaxation_and_ground_state": ["The learned potential PET-MAD, first guess at the structure, which DFT may not use (6 atoms): 10 s on 4 vCPUs (AMD EPYC).", "r²SCAN+rVV10 single point, 5 runs (6 atoms): from 7 s (160 k-points, light settings) to 22 s (480 k-points) on 4 vCPUs (AMD EPYC), summing to 78 s.", "r²SCAN+rVV10 relaxation (6 atoms, 200 k-points, 7 steps): 13 s on 16 vCPUs (AMD EPYC).", "r²SCAN+rVV10 single point with band energies (6 atoms, 240 k-points, bands at 220 k-points): 13 s on 16 vCPUs (AMD EPYC).", "r²SCAN+rVV10 single point with density of states (6 atoms, 135 k-points, 1,080-point k-mesh for the density of states): 8 s on 16 vCPUs (AMD EPYC).", "r²SCAN+rVV10+SOC single point with density of states (6 atoms, 135 k-points, 1,080-point k-mesh for the density of states): 31 s on 16 vCPUs (AMD EPYC).", "Together these used 23 vCPU-minutes."]}}